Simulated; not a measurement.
{"formula": "SrTiO3", "space_group": "R-3c", "property": "point defect", "of": {"defect": "Cl on O's site"}, "method": {"name": "HSE06 supercell at one k-point, with the atoms held where r²SCAN left them after a search in PBEsol, and corrected for its size", "program": "VASP 6.6.1, with our DFT code for the band gap and the permittivities, and pydefect 0.10.1 for the correction", "known_error": "Twenty donors' levels were 0.13 eV from measured ones on average, but the eight deeper than 0.1 eV were 0.3 off and the worst 1.2."}, "notes": ["Charges from +1 to −1 were calculated, in a supercell of 60 atoms whose images lie 9.6 Å apart. There, at one mean-value k-point, away from Γ, VASP relaxed nine defect structures with PBEsol, and then, with r²SCAN, the best at each charge that the defect held. A relaxation stops, often at its first step in the second functional, once it is predicted to gain under 4 meV more in the first or 8 meV in the second, and that gain is counted. One that runs out of steps may have up to 50 meV left. The size correction (after Kumagai and Oba) uses a static permittivity taken as over 200. In our DFT code's perturbation theory with r²SCAN a polar vibration is imaginary, at 92i cm⁻¹, so the crystal has no static permittivity of its own, and that vibration is taken as real and very soft.", "Only the nearest neighbours are listed, so longer bonds may be left out.", "A shallow level's depth isn't the hybrid's own, since the model takes its mass and permittivity from the study in r²SCAN. In such a compound of Ti, HSE06's gap may be too wide as well as too narrow, and the levels' depths err with it.", "The remaining notes are on the crystal's structure and ground state.", "The gap in r²SCAN is typically 20 to 30% too narrow, by our tests."], "caution": "Some of these results are doubtful; see the notes after them.", "values": {"host_band_gap_eV": 3.4, "stable_charges": [1, 0], "transition_levels": [{"charges": "+1/0", "above_valence_band_eV": 3.4, "below_conduction_band_eV": 0.0, "kind": "shallow donor"}]}, "structure": {"cell": {"a": 5.526, "c": 13.518}, "sites": [["Sr", "6a", 0, 0, 0.25], ["Ti", "6b", 0, 0, 0], ["O", "18e", 0.4815, 0, 0.25]], "relaxed_in": "r²SCAN", "starting_structure": "a calculated one from the Open Quantum Materials Database"}, "ground_state": {"method": "r²SCAN", "program": "our DFT code", "energy_above_hull_meV_per_atom": 0, "magnetic_order": "none"}, "notes_on_the_results": {"notes": ["By its imaginary polar vibration the perfect crystal would distort at 0 K, and these numbers are for the undistorted form.", "VASP then ran HSE06 on two of the defect's structures and on the perfect cell, with the atoms held. Those are the states that were stable in r²SCAN or might become so, and the hybrid hasn't tested any other charge. The valence-band top is the perfect cell's highest level, moved by r²SCAN's step from its k-point to the true top, and the gap of 3.4 eV is HSE06's by our DFT code.", "As the Fermi level rises through the gap, the defect's charge goes from +1 to 0. (+1/0) is shallow: no deeper state of its electron was found, and a hydrogen-like model with a calculated band mass of 0.86 free-electron masses binds it by under 0.01 eV. No negative state was found to be stable in the gap.", "Counting from the valence-band top, the study from r²SCAN's energies, in the same gap, has (+1/0) shallow, under 0.01 eV from the conduction-band bottom by a hydrogen-like model.", "At a charge of +1, it has 2 Ti at 2.30 Å and 4 Sr at 2.72 to 3.07 Å, where O had 2 Ti at 1.96 Å and 4 Sr at 2.66 to 2.87 Å.", "In HSE06 some of the charge is in a band at a charge of 0, so that state is left out.", "At a charge of −1 the extra electrons spread widely from each of the search's usual starting structures that settled in PBEsol, whose conduction band lies too low. So three distorted starting structures were relaxed again at a k-point where that band lies 0.13 eV higher. None gave a settled structure with those electrons localised in the gap. A DX centre isn't ruled out.", "These further numbers aren't settled. A state at a charge of 0 isn't counted, since some of the charge is in a band. If it is counted, then by HSE06's own states, at +1 and 0, (+1/0) lies 0.13 eV inside the conduction band. The energy of so spread an electron depends on the cell. At its one k-point, the perfect crystal's lowest empty level lies 0.35 eV above the conduction-band bottom, and the electron gains up to 0.18 eV by exchange with itself."]}, "run_times": {"this_property": ["Our DFT code, r²SCAN single point, 2 runs (10 atoms): 6 s (4×4×4 k-mesh) and 6 s (7×7×7 k-mesh) on 4 vCPUs (AMD EPYC).", "Our DFT code, HSE06 single point (10 atoms, 4×4×4 k-mesh): 10 s on 16 vCPUs (AMD EPYC).", "Our DFT code, r²SCAN single point with band energies (10 atoms, 243 k-points, bands at 4 k-points): 7 s on 4 vCPUs (AMD EPYC).", "Our DFT code, r²SCAN DFPT Γ-point phonons, permittivity and Born charges with their ground state (10 atoms, 5×5×5 k-mesh, further k-points of its own for the field's response): 19 s on 16 vCPUs (AMD EPYC).", "pydefect, finite-size charge corrections, 10 runs: 2 to 3 s each on 4 vCPUs, summing to 22 s.", "Its runs, timed or not, include those on the perfect crystal, and the semilocal search for the defect's structures."]}}